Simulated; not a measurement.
{"formula": "Ba5SrO6", "space_group": "C2/m", "property": "point defect", "of": {"defect": "interstitial Sr"}, "method": {"name": "HSE06 supercell at one k-point, with the atoms held where r²SCAN left them after a search in PBEsol, and corrected for its size", "program": "VASP 6.6.1, with our DFT code for the band gap and the permittivities, and pydefect 0.10.1 for the correction", "known_error": "This sort of defect wasn't checked systematically, but donors' levels deeper than 0.1 eV were 0.3 eV from measured ones on average, and anion vacancies' 0.5 eV."}, "notes": ["Charges from +2 to 0 were calculated, in a supercell of 48 atoms whose images lie 10.3 Å apart. There, at one mean-value k-point, away from Γ, VASP relaxed six defect structures with PBEsol, and then, with r²SCAN, the best at each charge that the defect held. A relaxation stops, often at its first step in the second functional, once it is predicted to gain under 4 meV more in the first or 8 meV in the second, and that gain is counted. One that runs out of steps may have up to 50 meV left. The size correction (after Kumagai and Oba) uses a static permittivity of 47 to 50 by axis.", "Only its likeliest places were calculated, so a lower one may have been missed. Only the nearest neighbours are listed, so longer bonds may be left out.", "The remaining notes are on the crystal's structure and ground state.", "The gap in r²SCAN is typically 20 to 30% too narrow, by our tests."], "caution": "Some of these results are doubtful; see the notes after them.", "structure": {"cell": {"a": 6.717, "b": 11.636, "c": 6.706, "beta": 109.49}, "sites": [["Ba", "2a", 0, 0, 0], ["Ba", "4g", 0, 0.3355, 0], ["Ba", "4h", 0, 0.1672, 0.5], ["Sr", "2d", 0, 0.5, 0.5], ["O", "4i", 0.2611, 0, 0.7452], ["O", "8j", 0.2415, 0.3398, 0.7439]], "relaxed_in": "r²SCAN", "starting_structure": "a calculated one from the Alexandria database"}, "values": {"host_band_gap_eV": 3.48, "stable_charges": [2, 1, 0], "further_charges_may_be_stable": true, "transition_levels": [{"charges": "+2/+1", "above_valence_band_eV": 3.47, "below_conduction_band_eV": 0.01, "kind": "shallow donor"}, {"charges": "+1/0", "above_valence_band_eV": 3.48, "below_conduction_band_eV": 0.0, "kind": "shallow donor"}]}, "ground_state": {"method": "r²SCAN", "program": "our DFT code", "energy_above_hull_meV_per_atom": 13, "magnetic_order": "none"}, "notes_on_the_results": {"notes": ["VASP then ran HSE06 on two of the defect's structures and on the perfect cell, with the atoms held. Those are the states that were stable in r²SCAN or might become so, and the hybrid hasn't tested any other charge. The valence-band top is the perfect cell's highest level, moved by r²SCAN's step from its k-point to the true top, and the gap of 3.5 eV is HSE06's by our DFT code.", "As the Fermi level rises through the gap, the defect's charge goes from +2 to +1, then 0. (+2/+1) is shallow: no deeper state of its electron was found, and a hydrogen-like model with a calculated band mass of 0.48 free-electron masses binds it by roughly 0.011 eV. (+1/0) is shallow: no deeper state of its electron was found, and a hydrogen-like model with a calculated band mass of 0.48 free-electron masses binds it by under 0.01 eV. No negative state was found to be stable in the gap.", "Counting from the valence-band top, the study from r²SCAN's energies, in the same gap, has (+2/+1) shallow, about 0.011 eV from the conduction-band bottom by a hydrogen-like model; (+1/0) shallow, under 0.01 eV from the conduction-band bottom by a hydrogen-like model.", "At a charge of +2, it has 4 O at 2.30 to 2.35 Å.", "In HSE06 some of the charge is in a band at a charge of +1, so that state is left out.", "No run was made at a negative charge, since the search stops where PBEsol shows no level of the defect's own for more electrons, so such a state isn't ruled out.", "These further numbers aren't settled. A state at a charge of +1 isn't counted, since some of the charge is in a band. If it is counted, then by HSE06's own states, at +2 and +1, (+2/+1) lies 0.01 eV below the conduction-band bottom. The energy of so spread an electron depends on the cell. At its one k-point, the perfect crystal's lowest empty level lies 0.42 eV above the conduction-band bottom, and the electron gains up to 0.13 eV by exchange with itself.", "A shallow level's depth isn't the hybrid's own, since the model takes its mass and permittivity from the study in r²SCAN. HSE06 often makes so wide a gap too narrow, by a few tenths of an eV or, in the widest, by over 2 eV, so levels may lie further from one edge or both than is given, and one just inside the true gap may be missed."]}, "run_times": {"this_property": ["Our DFT code, r²SCAN single point (12 atoms, 36 k-points): 8 s on 4 vCPUs (Intel Xeon 6975P-C).", "Our DFT code, HSE06 single point with band energies (12 atoms, 36 k-points, bands at 1 k-point): 40 s on 16 vCPUs (AMD EPYC).", "Our DFT code, r²SCAN single point with band energies (12 atoms, 100 k-points, bands at 4 k-points): 15 s on 4 vCPUs (Intel Xeon Platinum 8124M).", "Our DFT code, r²SCAN DFPT Γ-point phonons, permittivity and Born charges with their ground state (12 atoms, 4×4×4 k-mesh, further k-points of its own for the field's response): 95 s on 4 vCPUs (Intel Xeon 6975P-C).", "pydefect, finite-size charge corrections, 7 runs: 2 to 3 s each on 4 vCPUs (AMD EPYC), summing to 15 s.", "Its runs, timed or not, include those on the perfect crystal, and the semilocal search for the defect's structures."]}}